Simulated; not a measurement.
{"formula": "LaNi5P3", "space_group": "Cmcm", "property": "relaxed structure and formation energy", "method": {"name": "r²SCAN", "program": "dft", "known_error": "On compounds other than oxides and halides in our tests, it missed measured formation enthalpies by 0.06 eV per atom and volumes by 1.6% on average. Its competing phases and elements may have used one too. Put on one zero, their energies agreed within 0.13 meV per atom in nine of ten, but about one magnetic run in fifty ended in another state."}, "notes": ["A learned potential took the relaxation's first steps, and DFT finished it. No distortion of lower symmetry was looked for, except any that an order of spins or orbitals brings, so the crystal may be unstable against one.", "The hull is built from a list of measured and predicted phases of these elements, in the same method. Most of those were relaxed by a learned potential and then loosely by DFT, which in a few left the potential's cell as it was.", "In our tests the cohesive energies of 22 transition metals missed by 0.4 eV per atom on average, and a compound carries its elements' errors in proportion.", "The states at the Fermi level are averaged over about 0.1 eV.", "A label such as Ni1 counts that element's sites, in the structure's order.", "The formation energy is relative to double hcp La, ferromagnetic fcc Ni and black P (measured enthalpies usually start from red P or else from white P, which lies higher).", "Our list of phases has no other structure of this formula, so none was compared."], "values": {"formation_energy_eV_per_atom": -0.864, "energy_above_hull_meV_per_atom": 0, "cohesive_energy_eV_per_atom": 5.01, "band_gap_eV": 0.0, "states_at_fermi_level_per_eV_per_atom": 0.64, "unenhanced_sommerfeld_coefficient_mJ_per_K2_per_mol_of_atoms": 1.5, "density_g_per_cm3": 7.25, "volume_Å3_per_atom": 13.37, "magnetic_order": "none", "dimensions_of_bonding": 3, "is_polar": false, "nearest_neighbours_Å": {"Ni–P": 2.16, "La–P": 3.08}, "neighbours": {"La": "7 P (4 at 3.08, 2 at 3.14 and 1 at 3.24 Å), 12 Ni at 3.19 to 3.54 Å and 2 La at 3.62 Å", "Ni1": "4 P at 2.31 Å, 6 Ni (2 at 2.43 and 4 at 2.52 Å) and 2 La at 3.43 Å", "Ni2": "4 P (1 at 2.16, 1 at 2.29 and 2 at 2.36 Å), 5 Ni (1 at 2.43, 2 at 2.65 and 2 at 2.68 Å) and 2 La at 3.19 Å [NiP₄ tetrahedron, angles 100 to 124°]", "Ni3": "4 P (1 at 2.24, 2 at 2.30 and 1 at 2.32 Å), 5 Ni (1 at 2.40, 2 at 2.52 and 2 at 2.65 Å) and 2 La at 3.29 Å", "P1": "6 Ni (2 at 2.29 and 4 at 2.30 Å) and 3 La (2 at 3.14 and 1 at 3.24 Å)", "P2": "7 Ni at 2.16 to 2.36 Å and 2 La at 3.08 Å"}, "lowest_mixture_of_other_formulas": [{"formula": "La2Ni7P4", "space_group": "Pmn2_1", "share_of_atoms": 0.481, "formation_energy_eV_per_atom": -0.884, "structure_is_by_analogy": true}, {"formula": "Ni2P", "space_group": "Fm-3m", "share_of_atoms": 0.333, "formation_energy_eV_per_atom": -0.524, "structure_is_from": "Alexandria"}, {"formula": "LaNi2P2", "space_group": "P4/nmm", "share_of_atoms": 0.185, "formation_energy_eV_per_atom": -1.065, "structure_is_by_analogy": true}], "energy_above_that_mixture_meV_per_atom": -66}, "measured": ["Measured at an unlisted temperature: a = 3.642 Å, b = 11.716 Å and c = 11.494 Å (Hofmann and Jeitschko, Journal of Solid State Chemistry 51, 152, 1984; COD 1535542). The relaxed volume is 1.9% smaller. In the measured cell, the relaxed fractional coordinates put every atom within 0.03 Å of its measured place.", "Measured: volume 13.62 Å³/atom (diffraction)."], "structure": {"cell": {"a": 3.617, "b": 11.627, "c": 11.446}, "sites": [["La", "4c", 0, 0.1632, 0.25], ["Ni", "4a", 0, 0, 0], ["Ni", "8f", 0, 0.1982, 0.5682], ["Ni", "8f", 0, 0.4501, 0.1453], ["P", "4c", 0, 0.8845, 0.25], ["P", "8f", 0, 0.3815, 0.5374]], "relaxed_in": "r²SCAN", "before_relaxation": {"source": "a measured one from the Crystallography Open Database", "space_group": "Cmcm", "cell": {"a": 3.642, "b": 11.716, "c": 11.494}, "sites": [["La", "4c", 0, 0.163, 0.25], ["Ni", "4a", 0, 0, 0], ["Ni", "8f", 0, 0.1982, 0.5677], ["Ni", "8f", 0, 0.449, 0.1453], ["P", "4c", 0, 0.8838, 0.25], ["P", "8f", 0, 0.3819, 0.5399]]}}, "notes_on_the_results": {"notes": ["The Ni₂P in the mixture lies 33 meV per atom below a measured form, which is in space group P-62m (COD 1537576).", "The LaNi₂P₂ in the mixture lies 11 meV per atom below a measured form, which is in space group I4/mmm (COD 1538578).", "The relaxed crystal is itself among the listed phases, one from the Materials Project, and the Materials Project or the COD lists a sample in its space group.", "No lower state came from starting with parallel or opposed spins."]}, "run_times": {"relaxation_and_ground_state": ["r²SCAN single point, 2 runs (18 atoms): 16 s (180 k-points, light settings) and 19 s (48 k-points, spin-polarised) on 4 vCPUs (AMD EPYC).", "r²SCAN single point, 12 runs (18 atoms): from 12 s to 31 s (both of those: 180 k-points, spin-polarised, light settings) on 16 vCPUs (AMD EPYC), summing to 3.7 min.", "r²SCAN relaxation (18 atoms, 180 k-points, 5 steps): 14 s on 16 vCPUs (AMD EPYC).", "r²SCAN single point with band energies (18 atoms, 192 k-points, bands at 181 k-points): 22 s on 16 vCPUs (AMD EPYC).", "Together these used 72 vCPU-minutes."]}}